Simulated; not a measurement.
{"formula": "Na2In2SeS3", "space_group": "C2", "property": "band gap", "method": {"name": "HSE06, without phonons or spin–orbit coupling, but for the values that name the coupling", "program": "dft", "known_error": "In our tests on 150 semiconductors to which it gave 1 to 4 eV, HSE06 missed the measured gap by 0.3 eV on average, and was up to about 1 eV too narrow in ionic ones."}, "values": {"band_gap_eV": 2.83, "gap_type": "direct", "valence_top_at": "Γ", "conduction_bottom_at": "Γ", "least_direct_gap_eV": 2.83, "band_gap_with_spin_orbit_eV": 2.82}, "measured": ["Measured on NaInS1.5Se0.5 (alloy, R-3m): band gap 2.89 eV (optical reflectance)."], "structure": {"cell": {"a": 11.666, "b": 6.586, "c": 6.65, "beta": 123.8}, "sites": [["Na", "4c", 0.1364, 0, 0.8763], ["In", "4c", 0.1269, 0.4844, 0.3811], ["Se", "2a", 0, 0.7098, 0], ["S", "2b", 0, 0.2723, 0.5], ["S", "4c", 0.2496, 0.2351, 0.2894]], "relaxed_in": "r²SCAN+rVV10", "starting_structure": "a calculated one from the Open Quantum Materials Database"}, "ground_state": {"method": "r²SCAN+rVV10", "program": "dft", "energy_above_hull_meV_per_atom": 62, "band_gap_eV": 2.3, "magnetic_order": "none"}, "notes_on_the_results": {"notes": ["The gap with spin–orbit coupling is HSE06's, less the 0.01 eV that the coupling takes from the gap in r²SCAN on this structure."]}, "run_times": {"this_property": ["HSE06 single point with band energies (8 atoms, 48 k-points, bands at 4 k-points): 22 s on 16 vCPUs (Intel Xeon).", "r²SCAN single point, 2 runs (8 atoms): 6 s (48 k-points) and 31 s (200 k-points) on 4 vCPUs.", "r²SCAN single point with band energies, 2 runs (8 atoms, 48 k-points): 16 s (bands at 5 k-points) and 43 s (bands at 106 k-points) on 4 vCPUs (Intel Xeon).", "r²SCAN+SOC single point with band energies (8 atoms, 48 k-points, with a search for the band edges over many further k-points): 36 s on 16 vCPUs (Intel Xeon).", "Together these used 22 vCPU-minutes.", "Of these, the runs added for a study of the band edges with spin–orbit coupling (methods run: r²SCAN, r²SCAN+SOC) used 16 vCPU-minutes.", "A calculation may also rest on runs that weren't added for it."]}}